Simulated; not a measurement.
{"formula": "HfTaFe", "space_group": "I4mm", "property": "relaxed structure and formation energy", "method": {"name": "r²SCAN", "program": "our DFT code", "known_error": "On magnetic metals in our tests, it missed measured formation enthalpies by 0.08 eV per atom and volumes by 2% on average. Its competing phases and elements may have used any of our builds. Put on one zero, their energies agreed within 0.13 meV per atom in nine of ten, but about one magnetic run in fifty ended in another state."}, "notes": ["A learned potential took the relaxation's first steps, and DFT finished it. No distortion of lower symmetry was looked for, except any that an order of spins or orbitals brings, so the crystal may be unstable against one.", "The values with spin–orbit coupling rest on a further run, with no atom moved and the spins started along c. All the others leave it out. In our tests on six compounds, our DFT code and VASP differed by 0.01 eV per atom on average in the coupling's effect on the formation energy.", "The hull is built from a list of measured and predicted phases of these elements, in the same method. Most of those were relaxed by a learned potential and then loosely by DFT, which in a few left the potential's cell as it was.", "In our tests the cohesive energies of 22 transition metals missed by 0.4 eV per atom on average, and a compound carries its elements' errors in proportion.", "The states at the Fermi level are averaged over about 0.1 eV.", "The formation energy is relative to hcp Hf, bcc Ta and ferromagnetic bcc Fe.", "Our list of phases has no other structure of this formula, so none was compared.", "r²SCAN puts the magnetic metals Cr, Fe and Co too low in energy beside many of their compounds, so one that has been made can seem unstable, most of all where that element is among its competing phases. In our tests, the formation energies of CoSb, Co₂P, Zr₂Co, HfCo₂, FeGe, FeSi and Cr₃Si lay about 0.1 to 0.2 eV per atom above measured ones, but those of Pt's alloys with Cr or Fe (CrPt₃, FePt, FePt₃ and Fe₃Pt) lay about as far below.", "r²SCAN can give a metal moments that are too large, or that the real one lacks, and can choose the wrong order."], "structure": {"cell": {"a": 3.137, "c": 10.151}, "sites": [["Hf", "2a", 0, 0, 0], ["Ta", "2a", 0, 0, 0.304], ["Fe", "2a", 0, 0, 0.6647]], "relaxed_in": "r²SCAN", "before_relaxation": {"source": "a calculated one from the Alexandria database", "space_group": "I4mm", "cell": {"a": 3.136, "c": 10.134}, "sites": [["Hf", "2a", 0, 0, 0], ["Ta", "2a", 0, 0, 0.305], ["Fe", "2a", 0, 0, 0.6627]]}}, "values": {"formation_energy_eV_per_atom": -0.035, "energy_above_hull_meV_per_atom": 96, "cohesive_energy_eV_per_atom": 6.36, "band_gap_eV": 0.0, "states_at_fermi_level_per_eV_per_atom": 0.75, "unenhanced_sommerfeld_coefficient_mJ_per_K2_per_mol_of_atoms": 1.77, "density_g_per_cm3": 13.81, "volume_Å3_per_atom": 16.65, "magnetic_order": "ferromagnetic", "kind_of_order_is_decided_in_this_method": true, "net_moment_μB_per_formula_unit": 0.85, "formation_energy_with_spin_orbit_eV_per_atom": -0.047, "band_gap_with_spin_orbit_eV": 0.0, "states_at_fermi_level_with_spin_orbit_per_eV_per_atom": 0.7, "dimensions_of_bonding": 3, "is_polar": true, "nearest_neighbours_Å": {"Ta–Fe": 2.63, "Hf–Fe": 2.78}, "neighbours": {"Hf": "4 Fe at 2.78 Å, 5 Ta (4 at 2.98 and 1 at 3.09 Å) and 4 Hf at 3.14 Å", "Ta": "4 Fe at 2.63 Å, 5 Hf (4 at 2.98 and 1 at 3.09 Å) and 4 Ta at 3.14 Å", "Fe": "4 Ta at 2.63 Å, 4 Hf at 2.78 Å and 4 Fe at 3.14 Å"}, "lowest_mixture_of_other_formulas": [{"formula": "HfFe2", "space_group": "Fd-3m", "share_of_atoms": 0.5, "formation_energy_eV_per_atom": -0.256, "structure_is_from": "the Materials Project"}, {"formula": "Ta", "space_group": "P-42_1m", "share_of_atoms": 0.333, "formation_energy_eV_per_atom": -0.01, "lies_below_the_elements_reference": true, "structure_is_from": "the Materials Project"}, {"formula": "Hf", "share_of_atoms": 0.167}], "energy_above_that_mixture_meV_per_atom": 96}, "run_times": {"relaxation_and_ground_state": ["The learned potential PET-OMat, first guess at the structure, which DFT may not use (3 atoms): 8 s on 4 vCPUs (Intel Xeon).", "Our DFT code, r²SCAN single point, 11 runs: from 4 s (3 atoms, 200 k-points, spin-polarised) to 58 s (12 atoms, 256 k-points, spin-polarised, light settings) on 4 vCPUs, summing to 3.9 min.", "Our DFT code, r²SCAN single point, 4 runs (spin-polarised): from 14 s (6 atoms, 576 k-points, light settings) to 63 s (12 atoms, 1,152 k-points) on 16 vCPUs (AMD EPYC), summing to 2.2 min.", "Our DFT code, r²SCAN relaxation (3 atoms, 800 k-points, spin-polarised, 6 steps): 13 s on 4 vCPUs (AMD EPYC).", "Our DFT code, r²SCAN relaxation, 6 runs (spin-polarised): from 14 s (6 atoms, 392 k-points, 5 steps) to 53 s (12 atoms, 1,152 k-points, 4 steps) on 16 vCPUs (AMD EPYC), summing to 2.8 min.", "Our DFT code, r²SCAN single point, 2 runs (3 atoms, spin-polarised, light settings): 20 s (784 k-points) and 30 s (800 k-points) on 4 vCPUs (AMD EPYC).", "Our DFT code, r²SCAN single point with band energies (3 atoms, 4,608 k-points, bands at 349 k-points, spin-polarised): 16 s on 16 vCPUs (AMD EPYC).", "Our DFT code, r²SCAN single point with density of states (3 atoms, 3,087 k-points, spin-polarised): 20 s on 4 vCPUs (AMD EPYC).", "Our DFT code, r²SCAN+SOC single point with density of states (3 atoms, 3,087 k-points): 34 s on 16 vCPUs (AMD EPYC).", "Together these used 1.9 vCPU-hours."]}}